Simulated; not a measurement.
{"formula": "SrCa2WN4", "space_group": "Pbca", "property": "lattice thermal conductivity", "of": {"temperature_K": 300}, "method": {"name": "the phonons' Boltzmann equation with three-phonon, four-phonon and isotope scattering, and wave-like tunnelling between branches, on forces from r²SCAN", "program": "The DFT code, phono3py 4.13 and FourPhonon 1.3, with our own scripts for the force constants", "known_error": "Our test against measurement left out runs that failed such a check."}, "notes": ["An element's sites are numbered in the order in which the structure lists them.", "Wavevectors q are in the reciprocal axes of the conventional cell.", "The values leave out spin–orbit coupling.", "The remaining notes are on the crystal's structure and ground state.", "The gap in r²SCAN is typically 20 to 30% too narrow, by our tests."], "caution": "Some of these results are doubtful; see the notes after them.", "values": {"conductivity_W_per_m_K": null}, "structure": {"cell": {"a": 9.284, "b": 11.32, "c": 10.15}, "sites": [["Sr", "8c", 0.1881, 0.118, 0.2221], ["Ca", "8c", 0.0284, 0.1018, 0.6216], ["Ca", "8c", 0.1322, 0.6395, 0.533], ["W", "8c", 0.1913, 0.1118, 0.8983], ["N", "8c", 0.0535, 0.0042, 0.8385], ["N", "8c", 0.1056, 0.2309, -0.0014], ["N", "8c", 0.1829, 0.5268, 0.0063], ["N", "8c", 0.2068, 0.6738, 0.7566]], "relaxed_in": "r²SCAN", "starting_structure": "a measured one from the Crystallography Open Database"}, "ground_state": {"method": "r²SCAN", "program": "dft", "energy_above_hull_meV_per_atom": 0, "magnetic_order": "none"}, "notes_on_the_results": {"notes": ["The conductivity isn't settled, since the mesh of phonons is too coarse for it.", "The solution itself came to 2.17 W/(m K), as a mean over directions. That and the figures below may be far off, and count as no values. The force constants were fitted to the forces in 36 randomly displaced supercells, with Born charges found by perturbation theory with r²SCAN.", "By direction, the solution came to 2.35 W/(m K) along a, 1.76 along b and 2.39 along c.", "The heat capacity is 1.97 MJ/(m³ K). In displacements as large as classical thermal motion's, the cubic forces are 14% of the harmonic ones. The strongest bonds set that figure, which says little of a loosely held atom. Over all the modes, most of which carry little heat, the phonons' widths are on average 2.6% of their frequencies. Four-phonon collisions make 8% of the scattering of those that carry the heat.", "Half of the heat is carried by phonons below 40 cm⁻¹, and nine tenths below 99, in a spectrum that reaches 926 and whose widest gap runs from 447 to 738. Half is carried by free paths of over 38 nm, in modes that hold 0.40% of the heat capacity. Half is carried by phonons that are faster than 2.5 km/s, and half by those that live longer than 12 ps. These medians follow whichever modes still carry the heat, so more scattering can raise them.", "By frequency, in steps of 20 cm⁻¹ from zero, the shares of the heat are 7, 42, 31, 8, 2, 2, 1, 1 and 1%, with 5% above 180. By branch, counted from the lowest at each wavevector, the first 6 carry 21, 33, 18, 3, 8 and 1%, and the other 186 together 17%.", "These are the 8 modes with the largest shares of the heat on this mesh of 75 wavevectors, each with its number of equivalent wavevectors, its frequency, speed and lifetime, and their joint share: branch 3 at q = (0, 0, 1/5), ×2, 35 cm⁻¹, 5.2 km/s, 34 ps, 7.6%; branch 2 at q = (1/5, 1/3, 1/5), ×8, 41 cm⁻¹, 2.8 km/s, 17 ps, 4.9%; branch 2 at q = (1/5, 0, 1/5), ×4, 31 cm⁻¹, 3.0 km/s, 32 ps, 4.8%; branch 2 at q = (1/5, 1/3, 0), ×4, 38 cm⁻¹, 3.0 km/s, 24 ps, 4.7%; branch 3 at q = (1/5, 0, 0), ×2, 38 cm⁻¹, 5.0 km/s, 19 ps, 4.6%; branch 3 at q = (1/5, 0, 1/5), ×4, 49 cm⁻¹, 4.5 km/s, 11 ps, 3.8%; branch 2 at q = (0, 0, 1/5), ×2, 19 cm⁻¹, 2.8 km/s, 45 ps, 3.0%; branch 2 at q = (1/5, 0, 0), ×2, 20 cm⁻¹, 2.8 km/s, 35 ps, 2.7%. The modes nearest Γ also stand for the longer waves that the mesh misses, so their shares, and those of the lowest frequencies, depend on the mesh.", "It would be 7% higher without four-phonon scattering, 1% higher with one isotope of each element, and the same by relaxation times, which treat every collision as resisting the flow. Tunnelling between modes gives 20% of it, or 0.43 W/(m K), which is left out of the shares of the heat above. Our own correction for the longest sound waves, which phono3py's mesh samples poorly, gives 17% of the conductivity. In grains of 100 nm, whose walls scatter every phonon, it is 1.59 W/(m K), or 73% as much. That includes 0.43 W/(m K) of tunnelling, which was calculated again with the walls' scattering added to the modes' widths. Of the heat in those grains, tunnelling aside, half is carried below 48 cm⁻¹ and nine tenths below 128, and the lowest three branches carry 62%. With tunnelling, the conductivity within such a grain is 1.72 W/(m K) along a, 1.39 along b and 1.67 along c. Tunnelling isn't calculated again for the mean values without four-phonon scattering and with one isotope of each element, but is held at 0.43 W/(m K).", "By the fitted force constants, the lowest optical mode at Γ is 50 cm⁻¹, with 43% of its kinetic energy on W, 24% on Sr, 18% on Ca (11% on Ca2) and 15% on N; and the lowest mode of the waves that double the cell, at q = (0, 1/2, 0), is 35 cm⁻¹, moving the atoms mostly along c, with 43% of its kinetic energy on W, 24% on Sr, 19% on Ca (10% on Ca2) and 14% on N. Under 40 cm⁻¹ the fit can be off by tens of cm⁻¹, and can hide a weak instability. A mode can be low because its atoms are heavy, so these shares needn't show which atom is held most loosely.", "A separate calculation of its harmonic spectrum, by frozen waves, found no imaginary mode at its own wavevectors."]}, "run_times": {"this_property": ["Drawing of randomly displaced supercells: 7 s on 4 vCPUs (AMD EPYC).", "r²SCAN single point, 21 runs: from 35 s (256 atoms, 1 k-point) to 2.4 min (320 atoms, 2 k-points) on 16 vCPUs, summing to 25 min.", "r²SCAN single point, 17 runs: from 38 s (192 atoms, 1 k-point) to 10 min (320 atoms, 1 k-point) on 4 vCPUs, summing to 44 min.", "r²SCAN single point, 2 runs (2 k-points): 4 s (256 atoms) and 5 s (320 atoms) on one H100 GPU.", "r²SCAN DFPT permittivity and Born charges with their ground state (64 atoms, 12 k-points, further k-points of its own for the field's response): 5 s on one H100 GPU.", "phono3py and FourPhonon, phonon Boltzmann transport with three-phonon scattering and randomly sampled four-phonon processes, after a fit of force constants to given forces (64 atoms, 75 three-phonon q-points): 21 min on 16 vCPUs (Intel Xeon).", "Together these used 15 vCPU-hours and 13 s of an H100."]}}